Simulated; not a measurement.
{"formula": "Ti2AuIn", "space_group": "Pmmn", "property": "altermagnetism and spin splitting", "method": {"name": "r²SCAN", "program": "dft", "known_error": "Its classing of a given order agreed with a second analysis for all 137 antiferromagnets in our tests, so it is as sure as the calculated order and structure."}, "notes": ["The values leave out spin–orbit coupling.", "The remaining notes are on the crystal's structure and ground state.", "r²SCAN can give a metal moments that are too large, or that the real one lacks, and can choose the wrong order."], "values": {"is_altermagnet": false, "largest_spin_moment_within_a_sphere_μB": 1.11, "best_other_order_less_best_altermagnet_meV_per_magnetic_atom": -58}, "structure": {"origin_choice": 2, "cell": {"a": 4.688, "b": 5.975, "c": 5.143}, "sites": [["Ti", "4e", 0.25, 0.5013, 0.1553], ["Au", "2a", 0.25, 0.25, 0.6683], ["In", "2b", 0.25, 0.75, 0.6555]], "relaxed_in": "r²SCAN", "starting_structure": "a calculated one from the Open Quantum Materials Database"}, "ground_state": {"method": "r²SCAN", "program": "dft", "energy_above_hull_meV_per_atom": 0, "magnetic_order": "antiferromagnetic"}, "notes_on_the_results": {"notes": ["In the calculated order, spins are parallel out to 4.12 Å, and opposed in all of the Ti–Ti pairs at 4.25 Å and in none at 4.69 Å. The real crystal's pattern can be another.", "It isn't an altermagnet, since a translation takes one spin's atoms to the other's, which makes the two spins' bands the same at every k-point. Of the orders that were searched, the best altermagnet lies 58 meV per Ti higher. That compares the best order of each sort on the structure and k-points of the search's rougher runs, and so leaves out what each gains by relaxing."]}}